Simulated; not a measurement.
{"formula": "CuMg2GaS4", "space_group": "I-42m", "property": "piezoelectric response", "method": {"name": "r²SCAN, from the Berry phases and stresses of strained cells, the Born charges and the vibrations at Γ, at 0 K", "program": "dft", "known_error": "In our tests of r²SCAN on three crystals like wurtzite, d₃₃ was 2 to 20% from the measured one, and a soft crystal's coefficients, or those whose electrons' and atoms' parts largely cancel, can be much further off."}, "notes": ["The coefficients are the independent ones of one domain, in Voigt's notation, with x along a and y in the plane of a and b. e is for a held strain, and d for a free crystal.", "The remaining notes are on the crystal's structure and ground state.", "r²SCAN puts Cu's and Ag's filled d levels too high, so such a compound's gap is typically 0.6 to 1.1 eV too narrow, and can close."], "values": {"largest_longitudinal_e_C_per_m2": 0.28, "largest_longitudinal_d_pC_per_N": 3.9, "largest_shear_d_pC_per_N": 7.8, "size_of_hydrostatic_d_pC_per_N": 0.0, "largest_longitudinal_g_mV_m_per_N": 55.8, "largest_thickness_coupling_k2_percent": 1.0, "largest_shear_thickness_coupling_k2_percent": 3.1, "largest_clamped_film_e31f_C_per_m2": 0.28, "largest_harvesting_figure_GPa": 1.2, "e_C_per_m2": {"e14": -0.27, "e36": -0.18}, "d_pC_per_N": {"d14": -7.8, "d36": -4.4}, "elastic_constants_GPa": {"C11": 89.5, "C12": 59.9, "C13": 59.2, "C33": 96.3, "C44": 34.9, "C66": 42.1}}, "structure": {"cell": {"a": 5.494, "c": 10.919}, "sites": [["Cu", "2a", 0, 0, 0], ["Mg", "4d", 0, 0.5, 0.25], ["Ga", "2b", 0, 0, 0.5], ["S", "8i", 0.2464, 0.2464, 0.384]], "relaxed_in": "r²SCAN", "starting_structure": "a calculated one, made by putting other elements into a structure from the Materials Project or the Crystallography Open Database and relaxing it with the learned potential PET-OMat"}, "ground_state": {"method": "r²SCAN", "program": "dft", "energy_above_hull_meV_per_atom": 38, "magnetic_order": "none"}, "notes_on_the_results": {"notes": ["The longitudinal e is largest in size along (x, y, z) = (0.58, 0.58, 0.58), at −0.28 C/m². Of that, +0.58 comes from the electrons with the atoms held, and −0.86 from the atoms' shifts.", "A plate's most nearly longitudinal thickness vibration has a coupling k² of up to 1.0%, with the plate's normal along (x, y, z) = (0.57, 0.57, 0.58). Along it, the static permittivity with the cell held is 7.6, and the stiffness against stretching is 120 GPa. A shear thickness vibration's k² is up to 3.1%, with the normal along the lattice's [110]. Its motion is along (x, y, z) = (0.00, 0.00, 1.00), with an e of 0.27 C/m² in size and a stiffness at zero field of 34.9 GPa. The static permittivity along that normal is 7.7.", "In a film that its substrate holds in the plane, the transverse coefficient e₃₁,f, which is the charge on its faces for a stretch in the plane, is up to 0.28 C/m² in size, with the film's normal along (x, y, z) = (0.58, 0.58, 0.58). With that normal, e₃₁,f is +0.28 C/m² for a stretch along (x, y, z) = (−0.41, −0.41, 0.81), against +0.22 for one across that. Of the +0.28, −0.51 comes from the electrons with the atoms held, and +0.79 from the atoms' shifts. The harvesting figure e₃₁,f²/ε is up to 1.2 GPa, with the normal along (x, y, z) = (0.58, 0.58, 0.58), where the film's relative permittivity is 7.7.", "In size, the largest longitudinal d is 3.9 pC/N, along (x, y, z) = (0.58, 0.58, 0.58). The largest voltage coefficient g of a plate with electrodes on its faces, which is d over the free crystal's permittivity, both along its normal, is 55.8 mV m/N, along (x, y, z) = (0.57, 0.57, 0.58). The largest shear coefficient of any cut is 7.8 pC/N in size, with the field along a, and the shear in the plane normal to the field. The crystal isn't polar, so an equal pressure on all sides gives no polarisation."]}, "run_times": {"this_property": ["r²SCAN DFPT Γ-point phonons, permittivity and Born charges with their ground state (8 atoms, 5×5×5 k-mesh, further k-points of its own for the field's response): 28 s on 16 vCPUs (AMD EPYC).", "r²SCAN single point with Berry-phase polarisation, 5 runs (8 atoms, 5×5×5 k-mesh): 15 to 25 s each on 4 vCPUs (AMD EPYC), summing to 1.7 min.", "Together these used 14 vCPU-minutes."]}}